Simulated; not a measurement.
{"formula": "Ca2MnNbO6", "space_group": "P2_1/m", "property": "altermagnetism and spin splitting", "method": {"name": "r²SCAN+U (U = 1.7 eV on Mn)", "program": "dft", "known_error": "Its classing of a given order agreed with a second analysis for all 137 antiferromagnets in our tests, so it is as sure as the calculated order and structure."}, "notes": ["The remaining notes are on the crystal's structure and ground state.", "In our tests on oxides, the gap in r²SCAN with a U missed measured ones by 0.5 eV on average, and was about as often too wide as too narrow.", "r²SCAN+U can choose the wrong magnetic order, or give one to a crystal that really has none."], "structure": {"cell": {"a": 5.452, "b": 7.629, "c": 5.677, "beta": 93.92}, "sites": [["Ca", "2e", 0.0063, 0.25, 0.4319], ["Ca", "2e", 0.4829, 0.25, 0.9514], ["Mn", "2a", 0, 0, 0], ["Nb", "2d", 0.5, 0, 0.5], ["O", "2e", 0.5985, 0.25, 0.5295], ["O", "2e", 0.908, 0.25, 0.0244], ["O", "4f", 0.2188, 0.0477, 0.6853], ["O", "4f", 0.2959, 0.0479, 0.2015]], "relaxed_in": "r²SCAN+U (U = 1.7 eV on Mn)", "starting_structure": "a calculated one from the Open Quantum Materials Database"}, "values": {"is_altermagnet": false, "largest_spin_moment_within_a_sphere_μB": 3.38, "best_other_order_less_best_altermagnet_meV_per_magnetic_atom": -17}, "ground_state": {"method": "r²SCAN+U", "program": "dft", "energy_above_hull_meV_per_atom": 14, "magnetic_order": "antiferromagnetic"}, "notes_on_the_results": {"notes": ["In the calculated order, spins are parallel out to 5.45 Å, and opposed in all of the Mn–Mn pairs at 5.68 Å and in none at 6.65 Å. The real crystal's pattern can be another.", "It isn't an altermagnet, since a translation takes one spin's atoms to the other's, which makes the two spins' bands the same at every k-point. Of the orders that were searched, the best altermagnet lies 17 meV per Mn higher. That compares the best order of each sort on the structure and k-points of the search's rougher runs, and so leaves out what each gains by relaxing."]}}